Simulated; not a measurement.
{"formula": "Ba2EuRuO6", "space_group": "C2/m", "property": "band gap", "method": {"name": "HSE06, without phonons or spin–orbit coupling", "program": "dft", "known_error": "In our one test on a magnet of a 4d or 5d metal HSE06's gap was about 2 eV wider than the measured one, and in 44 magnetic insulators of 3d metals it missed by 0.7 eV on average."}, "notes": ["Whether the gap is direct is judged in the zone of the magnetic cell, which is twice as large as the crystal's primitive cell and folds its bands.", "HSE06 with spin–orbit coupling isn't set up here for magnets.", "Spin–orbit coupling, which is left out, splits a partly filled f shell, and may change this gap markedly.", "The remaining notes are on the crystal's structure and ground state.", "r²SCAN puts Eu's filled 4f levels too high, which narrows the gap of a compound of divalent Eu or closes it, and its volume can be 5% too small. It also binds trivalent Eu too weakly, by about 0.6 eV for each Eu atom beyond its usual error, in our test against measurement.", "r²SCAN can choose the wrong magnetic order, or give one to a crystal that really has none."], "caution": "Some of these results are doubtful; see the notes after them.", "structure": {"cell": {"a": 10.295, "b": 5.958, "c": 5.952, "beta": 125.12}, "sites": [["Ba", "4i", 0.25, 0, 0.7492], ["Eu", "2a", 0, 0, 0], ["Ru", "2d", 0, 0.5, 0.5], ["O", "4i", 0.2685, 0, 0.2469], ["O", "8j", 0.0113, 0.2684, 0.2795]], "relaxed_in": "r²SCAN", "starting_structure": "a guess, made by putting other elements into another crystal's structure, and relaxing or resizing it with learned potentials"}, "values": {"band_gap_eV": 2.23, "gap_type": "indirect", "least_direct_gap_eV": 2.31, "band_gap_with_spin_orbit_eV": null}, "ground_state": {"method": "r²SCAN", "program": "dft", "energy_above_hull_meV_per_atom": 0, "band_gap_eV": 0.3, "magnetic_order": "antiferromagnetic"}, "notes_on_the_results": {"notes": ["HSE06 can hold up moments and open a false gap in a compound of a 4d or 5d metal that is really a metal, as many ruthenates and molybdates are.", "The remaining notes are on the crystal's structure and ground state.", "Its Eu has a moment of about 6 μB, which marks it as trivalent, or nearly so. The real trivalent ion has no moment in its ground state, since its orbital moment, which is left out here, cancels its spin. r²SCAN also puts its one empty majority-spin 4f level at or just above the Fermi level, which closes any real gap or makes it far too narrow.", "The ground state leaves out spin–orbit coupling, which is strong on Ru, and can change or remove the moments, and with them the order and any gap."]}, "run_times": {"this_property": ["HSE06 single point with band energies (20 atoms, 24 k-points, bands at 5 k-points, spin-polarised): 38 s on 16 vCPUs (AMD EPYC)."]}}